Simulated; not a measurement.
{"material": "amorphous Tm₀.₈Nb₀.₂O₁.₇ on InP", "family": "amorphous insulators on silicon, germanium and other cubic channels", "design": {"channel": "InP", "host": "Tm", "guest": "Nb", "share": 0.2, "nitrogen": 0}, "what": "one periodic stack of amorphous Tm₀.₈Nb₀.₂O₁.₇ and InP(001), with two interfaces", "formula": "In48Nb10Tm40O97P40", "method": "A stack is periodic, with two abrupt interfaces on InP(001), and has no native oxide, interlayer, hydrogen or fixed charge. Both of the channel's faces end in In. The insulator has just enough extra anions to take the electrons of the faces' cut bonds. The insulator was melted and quenched between the faces by the learned potential PET-MAD, with every mass set to 25 u, under restraints that keep the channel whole, its back bonds free of anions, the anions apart and the film unpolarised. Then r²SCAN relaxed it for up to about eight steps at one k-point, with the channel's inner planes held, and lined up the two sides by the potentials at their atoms. The insulator's edges are medians over 6 cells of the glass alone, which PET-MAD quenched and r²SCAN relaxed. They are from PBE0 with 1/ε∞ of exact exchange, in one snapshot of PET-MAD's zero-point and 300 K vibrations. The channel's edges are HSE06's at r²SCAN's lattice, with the valence edge raised as spin–orbit coupling raises r²SCAN's. The code is our DFT code, but for the channel's lattice and spin–orbit shift and the glass's ε∞, which are VASP's.", "check_against_measurements": {"summary": "This method failed its check, against internal photoemission from one group on 12 channels and photoemission from seven groups on silicon. Between channels, a change in the insulator's conduction edge over the channel's valence edge was 0.68 eV off (root mean square), where 0.5 was allowed and predicting no change gives 0.70. A change of insulator was 0.69 eV off for electrons, against 0.64, and 0.87 for holes, against 0.92. Without silica, both were about twice as far off as predicting no change. Against internal photoemission, the conduction edges of insulators other than silica lay 0.5 eV too low on silicon, on average, and 0.5 eV too high on germanium. Barriers for holes were 0.7 eV too high on average, and Al₂O₃'s and HfO₂'s on silicon 0.9 to 2.3 eV too high. Nine of the alloy channels weren't compared, SiGe among them. The channel's gap, which the barrier for electrons subtracts, is unchecked, as are the density, the permittivity and the bonds.", "properties": {}}, "known_limit": "Where our DFT code holds a lanthanide's 4f shell in the core, it uses pslibrary's PAW files with an added f projector. That projector was set by agreement with VASP, so a repeat in VASP isn't wholly independent.", "caveats": ["The potential feels no long-range field, and it sets where the ions near the interface end up, and so the interface's dipole. Melting eight pairs again in r²SCAN moved their mean barriers by up to 0.7 eV, and the standard errors leave that out.", "A stack has a gap if r²SCAN gives it over 0.3 eV at its one k-point. The others are averaged in, and the mean is unsound if they are the majority.", "The learned potential treated Tm as Lu. DFT has Tm with its 4f shell in the core, so the edges leave out any 4f levels.", "By our own rule, a cell is partly crystallised if its cations' strongest Bragg peak is over half a perfect crystal's. Glassy ones have 0.15 to 0.4 of it, and some lie between.", "The hybrid's gaps of these glasses can miss those of real films by about 2 eV either way. Silica's is 9.9 eV against a measured 8.9 (Afanas'ev and Stesmans, 2000)."], "this_stack": {"electron_barrier_ev": 1.508, "hole_barrier_ev": 2.479, "r2scan_gap_at_one_k_point_ev": 1.751}, "mean_of_all_stacks": {"electron_barrier_ev": 2.134, "hole_barrier_ev": 1.851, "percent_with_a_gap": 100.0}, "partly_crystallised": false, "strongest_bragg_peak_of_the_cations": 0.243, "mean_atom_of_the_channel_faces": {"bonds_to_insulator_anions": 2.375, "bonds_to_insulator_cations": 0.062, "bonds_along_the_face": 0.0, "share_with_under_four_bonds": 0.0}, "largest_force_left_ev_angstrom": 0.065, "quench_ps": 13.8, "structure_from_learned_potential": {"lattice_angstrom": [[11.81, 0.0, 0.0], [0.0, 11.81, 0.0], [0.0, 0.0, 32.107]], "sites_fractional": [["In", 0.9979, 0.039, 0.4676], ["In", 0.259, 0.2337, 0.4636], ["In", 0.9763, 0.4763, 0.4481], ["In", 0.2911, 0.7918, 0.4671], ["In", 0.5173, 0.0022, 0.4509], ["In", 0.7354, 0.2544, 0.4552], ["In", 0.4819, 0.4776, 0.4697], ["In", 0.7209, 0.7067, 0.4521], ["P", 0.1345, 0.3644, 0.4157], ["P", 0.3736, 0.1174, 0.4117], ["P", 0.1244, 0.885, 0.4237], ["P", 0.37, 0.624, 0.4221], ["P", 0.6072, 0.377, 0.4128], ["P", 0.8741, 0.1321, 0.413], ["P", 0.6287, 0.861, 0.4097], ["P", 0.873, 0.6217, 0.4071], ["In", 0.0028, 0.2502, 0.3673], ["In", 0.243, 0.9938, 0.3687], ["In", 0.0072, 0.7578, 0.3699], ["In", 0.2501, 0.5024, 0.3702], ["In", 0.4956, 0.2467, 0.3667], ["In", 0.7527, 0.9989, 0.3681], ["In", 0.492, 0.74, 0.3683], ["In", 0.7412, 0.4926, 0.3663], ["P", 0.125, 0.125, 0.3218], ["P", 0.375, 0.375, 0.3218], ["P", 0.125, 0.625, 0.3218], ["P", 0.375, 0.875, 0.3218], ["P", 0.625, 0.125, 0.3218], ["P", 0.875, 0.375, 0.3218], ["P", 0.625, 0.625, 0.3218], ["P", 0.875, 0.875, 0.3218], ["In", 0.0, 0.0, 0.2759], ["In", 0.25, 0.25, 0.2759], ["In", 0.0, 0.5, 0.2759], ["In", 0.25, 0.75, 0.2759], ["In", 0.5, 0.0, 0.2759], ["In", 0.75, 0.25, 0.2759], ["In", 0.5, 0.5, 0.2759], ["In", 0.75, 0.75, 0.2759], ["P", 0.125, 0.375, 0.2299], ["P", 0.375, 0.125, 0.2299], ["P", 0.125, 0.875, 0.2299], ["P", 0.375, 0.625, 0.2299], ["P", 0.625, 0.375, 0.2299], ["P", 0.875, 0.125, 0.2299], ["P", 0.625, 0.875, 0.2299], ["P", 0.875, 0.625, 0.2299], ["In", 0.0, 0.25, 0.1839], ["In", 0.25, 0.0, 0.1839], ["In", 0.0, 0.75, 0.1839], ["In", 0.25, 0.5, 0.1839], ["In", 0.5, 0.25, 0.1839], ["In", 0.75, 0.0, 0.1839], ["In", 0.5, 0.75, 0.1839], ["In", 0.75, 0.5, 0.1839], ["P", 0.125, 0.125, 0.1379], ["P", 0.375, 0.375, 0.1379], ["P", 0.125, 0.625, 0.1379], ["P", 0.375, 0.875, 0.1379], ["P", 0.625, 0.125, 0.1379], ["P", 0.875, 0.375, 0.1379], ["P", 0.625, 0.625, 0.1379], ["P", 0.875, 0.875, 0.1379], ["In", 0.9979, 0.0059, 0.0918], ["In", 0.2433, 0.2585, 0.0888], ["In", 0.0066, 0.496, 0.0904], ["In", 0.2482, 0.7507, 0.0925], ["In", 0.4959, 0.007, 0.0909], ["In", 0.7485, 0.2529, 0.0912], ["In", 0.5028, 0.4956, 0.091], ["In", 0.754, 0.7463, 0.0937], ["P", 0.1279, 0.3851, 0.0372], ["P", 0.3766, 0.1409, 0.0411], ["P", 0.122, 0.8781, 0.0481], ["P", 0.3665, 0.6162, 0.049], ["P", 0.6262, 0.3724, 0.0411], ["P", 0.8873, 0.1449, 0.0444], ["P", 0.6259, 0.8704, 0.0481], ["P", 0.8852, 0.6321, 0.0481], ["In", 0.0028, 0.2671, 0.9847], ["In", 0.2651, 0.9859, 0.0053], ["In", 0.009, 0.7527, 0.9966], ["In", 0.2455, 0.5299, 0.9869], ["In", 0.468, 0.2919, 0.9901], ["In", 0.7588, 0.002, 0.013], ["In", 0.4874, 0.7477, 0.0071], ["In", 0.769, 0.5022, 0.0028], ["O", 0.6371, 0.3105, 0.7613], ["Nb", 0.6983, 0.7151, 0.7366], ["Tm", 0.0034, 0.5381, 0.9106], ["O", 0.4185, 0.4568, 0.9718], ["Tm", 0.3992, 0.5962, 0.5767], ["Tm", 0.7697, 0.6913, 0.9169], ["Tm", 0.202, 0.8571, 0.5823], ["O", 0.9137, 0.5862, 0.6663], ["O", 0.3825, 0.8683, 0.9842], ["O", 0.8374, 0.1158, 0.7625], ["O", 0.6, 0.6533, 0.8938], ["O", 0.2297, 0.9706, 0.9413], ["Tm", 0.5163, 0.2836, 0.5422], ["O", 0.1607, 0.536, 0.6646], ["O", 0.0449, 0.5504, 0.588], ["O", 0.3992, 0.311, 0.4915], ["Nb", 0.8522, 0.2375, 0.6376], ["Tm", 0.5374, 0.2151, 0.713], ["Tm", 0.0341, 0.2018, 0.8881], ["O", 0.4196, 0.6713, 0.9472], ["O", 0.5432, 0.7765, 0.7372], ["Tm", 0.5449, 0.612, 0.8344], ["Tm", 0.2958, 0.1569, 0.8054], ["Tm", 0.1842, 0.9065, 0.7406], ["O", 0.1764, 0.4858, 0.928], ["O", 0.9082, 0.9344, 0.8127], ["Tm", 0.0891, 0.2097, 0.7087], ["Tm", 0.3084, 0.88, 0.827], ["Tm", 0.7858, 0.3981, 0.7287], ["Tm", 0.7133, 0.8258, 0.6327], ["O", 0.1362, 0.2119, 0.9442], ["O", 0.7519, 0.4712, 0.5766], ["O", 0.4469, 0.5208, 0.7788], ["O", 0.5847, 0.0582, 0.7412], ["O", 0.9578, 0.1853, 0.8236], ["O", 0.7729, 0.7205, 0.5124], ["Tm", 0.7763, 0.2346, 0.8096], ["O", 0.8453, 0.8608, 0.8986], ["O", 0.6173, 0.589, 0.4799], ["O", 0.8015, 0.5729, 0.7412], ["O", 0.6905, 0.6673, 0.7989], ["O", 0.2285, 0.7595, 0.7801], ["Tm", 0.1407, 0.6382, 0.8203], ["Tm", 0.8486, 0.5706, 0.8146], ["O", 0.2059, 0.2308, 0.8629], ["O", 0.2391, 0.514, 0.5531], ["O", 0.1986, 0.3146, 0.6695], ["O", 0.5195, 0.7329, 0.5641], ["O", 0.1844, 0.0613, 0.6797], ["Tm", 0.0212, 0.5458, 0.7157], ["O", 0.195, 0.4401, 0.7437], ["O", 0.8574, 0.385, 0.4791], ["O", 0.6533, 0.0879, 0.4757], ["Tm", 0.857, 0.8289, 0.549], ["Tm", 0.7435, 0.0249, 0.7166], ["Nb", 0.4947, 0.3719, 0.7899], ["O", 0.8944, 0.1823, 0.9335], ["O", 0.2406, 0.7388, 0.5286], ["O", 0.6568, 0.6168, 0.9694], ["O", 0.1255, 0.9686, 0.8069], ["O", 0.3491, 0.9581, 0.5929], ["O", 0.9244, 0.6664, 0.9487], ["O", 0.893, 0.4152, 0.9646], ["O", 0.7063, 0.1774, 0.6776], ["Tm", 0.971, 0.7034, 0.6243], ["Nb", 0.5238, 0.5521, 0.9344], ["Tm", 0.2753, 0.7934, 0.9349], ["O", 0.444, 0.49, 0.8863], ["Tm", 0.7545, 0.5397, 0.6385], ["O", 0.683, 0.2733, 0.5202], ["O", 0.8478, 0.3917, 0.797], ["O", 0.5339, 0.2925, 0.6132], ["O", 0.979, 0.3601, 0.7288], ["Nb", 0.2315, 0.7047, 0.6714], ["O", 0.5984, 0.4224, 0.8304], ["O", 0.7957, 0.6924, 0.5975], ["O", 0.1363, 0.1332, 0.4957], ["O", 0.0038, 0.0177, 0.8929], ["O", 0.0138, 0.5554, 0.7833], ["O", 0.8176, 0.541, 0.8839], ["O", 0.3183, 0.8205, 0.6998], ["Tm", 0.2845, 0.1074, 0.6271], ["O", 0.5577, 0.5536, 0.6161], ["O", 0.4192, 0.9012, 0.4932], ["O", 0.4098, 0.3067, 0.8362], ["O", 0.1658, 0.694, 0.9709], ["O", 0.1089, 0.0184, 0.5956], ["O", 0.2792, 0.7017, 0.6139], ["O", 0.6983, 0.9251, 0.5732], ["Tm", 0.1735, 0.412, 0.6062], ["O", 0.3356, 0.9806, 0.7644], ["Tm", 0.4689, 0.9484, 0.7112], ["O", 0.6338, 0.4303, 0.6814], ["O", 0.7568, 0.1767, 0.5963], ["O", 0.888, 0.9634, 0.5102], ["Tm", 0.6551, 0.6066, 0.5455], ["O", 0.4443, 0.1075, 0.6673], ["O", 0.136, 0.2018, 0.7719], ["O", 0.3512, 0.459, 0.6267], ["O", 0.4264, 0.3738, 0.6968], ["O", 0.973, 0.3726, 0.8786], ["O", 0.62, 0.9521, 0.6653], ["O", 0.886, 0.874, 0.6371], ["Nb", 0.5098, 0.4242, 0.6439], ["Tm", 0.5437, 0.3121, 0.8851], ["Tm", 0.068, 0.1607, 0.5571], ["Tm", 0.2726, 0.3995, 0.8817], ["O", 0.7255, 0.0268, 0.9494], ["Tm", 0.0466, 0.3659, 0.7963], ["O", 0.0346, 0.7633, 0.5618], ["O", 0.965, 0.2883, 0.5985], ["O", 0.9221, 0.9236, 0.9783], ["O", 0.3408, 0.599, 0.6998], ["O", 0.688, 0.6862, 0.6781], ["Tm", 0.8059, 0.3544, 0.9089], ["O", 0.7049, 0.2411, 0.8693], ["O", 0.4291, 0.7419, 0.8199], ["O", 0.7771, 0.8455, 0.7336], ["Nb", 0.2756, 0.4399, 0.6961], ["O", 0.8311, 0.3756, 0.6621], ["O", 0.2124, 0.2415, 0.5864], ["O", 0.4244, 0.2336, 0.929], ["O", 0.9908, 0.6718, 0.8552], ["O", 0.0219, 0.0026, 0.7313], ["Tm", 0.4929, 0.9115, 0.5542], ["O", 0.4176, 0.2434, 0.7628], ["O", 0.3403, 0.0407, 0.8552], ["Tm", 0.0148, 0.8602, 0.8604], ["Tm", 0.5979, 0.105, 0.6249], ["Tm", 0.0302, 0.976, 0.6549], ["O", 0.1105, 0.7147, 0.7099], ["O", 0.4994, 0.4779, 0.5381], ["Tm", 0.8376, 0.3458, 0.542], ["O", 0.9462, 0.1394, 0.6681], ["O", 0.1809, 0.4711, 0.8342], ["O", 0.0484, 0.574, 0.4959], ["Tm", 0.7446, 0.0828, 0.5333], ["O", 0.5404, 0.0987, 0.5612], ["O", 0.1211, 0.8186, 0.6419], ["O", 0.9045, 0.1784, 0.528], ["Nb", 0.1195, 0.62, 0.5423], ["Tm", 0.3897, 0.6936, 0.7562], ["Nb", 0.8723, 0.9965, 0.9302], ["O", 0.1958, 0.7909, 0.8703], ["Tm", 0.2831, 0.1224, 0.9119], ["Nb", 0.9832, 0.0491, 0.7882], ["O", 0.6289, 0.4114, 0.9308]]}, "structure_after_r2scan": {"lattice_angstrom": [[11.81, 0.0, 0.0], [0.0, 11.81, 0.0], [0.0, 0.0, 32.107]], "sites_fractional": [["In", 0.9843, 0.0583, 0.4721], ["In", 0.2589, 0.2341, 0.4634], ["In", 0.976, 0.4758, 0.4481], ["In", 0.2876, 0.7939, 0.4668], ["In", 0.5147, 0.001, 0.45], ["In", 0.7321, 0.2571, 0.4544], ["In", 0.4801, 0.4805, 0.4706], ["In", 0.7229, 0.7052, 0.4529], ["P", 0.1346, 0.3644, 0.4158], ["P", 0.3725, 0.1181, 0.4114], ["P", 0.1202, 0.8904, 0.4255], ["P", 0.3675, 0.6254, 0.4227], ["P", 0.6045, 0.3812, 0.4129], ["P", 0.871, 0.1358, 0.4122], ["P", 0.6295, 0.8598, 0.4102], ["P", 0.8745, 0.6223, 0.4072], ["In", 0.0037, 0.2508, 0.3673], ["In", 0.241, 0.9923, 0.3694], ["In", 0.01, 0.76, 0.371], ["In", 0.2501, 0.5029, 0.3704], ["In", 0.4964, 0.2474, 0.3671], ["In", 0.7522, 0.9982, 0.3684], ["In", 0.4918, 0.7395, 0.3689], ["In", 0.7418, 0.4935, 0.3667], ["P", 0.125, 0.125, 0.3218], ["P", 0.375, 0.375, 0.3218], ["P", 0.125, 0.625, 0.3218], ["P", 0.375, 0.875, 0.3218], ["P", 0.625, 0.125, 0.3218], ["P", 0.875, 0.375, 0.3218], ["P", 0.625, 0.625, 0.3218], ["P", 0.875, 0.875, 0.3218], ["In", 0.0, 0.0, 0.2759], ["In", 0.25, 0.25, 0.2759], ["In", 0.0, 0.5, 0.2759], ["In", 0.25, 0.75, 0.2759], ["In", 0.5, 0.0, 0.2759], ["In", 0.75, 0.25, 0.2759], ["In", 0.5, 0.5, 0.2759], ["In", 0.75, 0.75, 0.2759], ["P", 0.125, 0.375, 0.2299], ["P", 0.375, 0.125, 0.2299], ["P", 0.125, 0.875, 0.2299], ["P", 0.375, 0.625, 0.2299], ["P", 0.625, 0.375, 0.2299], ["P", 0.875, 0.125, 0.2299], ["P", 0.625, 0.875, 0.2299], ["P", 0.875, 0.625, 0.2299], ["In", 0.0, 0.25, 0.1839], ["In", 0.25, 0.0, 0.1839], ["In", 0.0, 0.75, 0.1839], ["In", 0.25, 0.5, 0.1839], ["In", 0.5, 0.25, 0.1839], ["In", 0.75, 0.0, 0.1839], ["In", 0.5, 0.75, 0.1839], ["In", 0.75, 0.5, 0.1839], ["P", 0.125, 0.125, 0.1379], ["P", 0.375, 0.375, 0.1379], ["P", 0.125, 0.625, 0.1379], ["P", 0.375, 0.875, 0.1379], ["P", 0.625, 0.125, 0.1379], ["P", 0.875, 0.375, 0.1379], ["P", 0.625, 0.625, 0.1379], ["P", 0.875, 0.875, 0.1379], ["In", 0.9968, 0.0062, 0.0922], ["In", 0.244, 0.2575, 0.0889], ["In", 0.0066, 0.4952, 0.0909], ["In", 0.2472, 0.7512, 0.0928], ["In", 0.4961, 0.0067, 0.0908], ["In", 0.7484, 0.2529, 0.0912], ["In", 0.5039, 0.4946, 0.091], ["In", 0.7534, 0.7466, 0.0939], ["P", 0.1266, 0.3829, 0.0376], ["P", 0.3766, 0.14, 0.0405], ["P", 0.1185, 0.8763, 0.0483], ["P", 0.3641, 0.6143, 0.0498], ["P", 0.6264, 0.3711, 0.0404], ["P", 0.8879, 0.1449, 0.0443], ["P", 0.6252, 0.8693, 0.0477], ["P", 0.8845, 0.6311, 0.0487], ["In", 0.0027, 0.2642, 0.9847], ["In", 0.2613, 0.9845, 0.0062], ["In", 0.0058, 0.7496, 0.9972], ["In", 0.2432, 0.5273, 0.9886], ["In", 0.4664, 0.2922, 0.9899], ["In", 0.7582, 0.002, 0.0135], ["In", 0.4829, 0.7477, 0.0086], ["In", 0.7715, 0.5006, 0.003], ["O", 0.6359, 0.3029, 0.7623], ["Nb", 0.6983, 0.709, 0.7371], ["Tm", 0.002, 0.5327, 0.9119], ["O", 0.4163, 0.4565, 0.9725], ["Tm", 0.4016, 0.5939, 0.579], ["Tm", 0.7676, 0.6885, 0.917], ["Tm", 0.2017, 0.8519, 0.5838], ["O", 0.9123, 0.5805, 0.6656], ["O", 0.3791, 0.8678, 0.9852], ["O", 0.8391, 0.1172, 0.7604], ["O", 0.5975, 0.6498, 0.8943], ["O", 0.2247, 0.9666, 0.9424], ["Tm", 0.5157, 0.2823, 0.5418], ["O", 0.1565, 0.5308, 0.6671], ["O", 0.047, 0.5481, 0.5873], ["O", 0.3986, 0.3121, 0.4913], ["Nb", 0.8489, 0.2321, 0.6376], ["Tm", 0.539, 0.2106, 0.7129], ["Tm", 0.0297, 0.197, 0.8882], ["O", 0.4204, 0.6705, 0.9487], ["O", 0.5442, 0.7729, 0.7372], ["Tm", 0.5413, 0.6034, 0.8355], ["Tm", 0.2932, 0.1507, 0.8059], ["Tm", 0.1807, 0.9001, 0.741], ["O", 0.1746, 0.4823, 0.9298], ["O", 0.9045, 0.9375, 0.8134], ["Tm", 0.0848, 0.2072, 0.709], ["Tm", 0.3068, 0.8742, 0.8274], ["Tm", 0.7861, 0.3894, 0.7303], ["Tm", 0.7043, 0.8159, 0.6308], ["O", 0.1357, 0.2113, 0.9438], ["O", 0.7504, 0.4626, 0.5775], ["O", 0.4451, 0.5149, 0.7787], ["O", 0.588, 0.0521, 0.7406], ["O", 0.9525, 0.1811, 0.8243], ["O", 0.7762, 0.7163, 0.5132], ["Tm", 0.772, 0.2272, 0.8104], ["O", 0.8428, 0.8584, 0.8989], ["O", 0.6158, 0.591, 0.4808], ["O", 0.8061, 0.5657, 0.7411], ["O", 0.6876, 0.6574, 0.7984], ["O", 0.2277, 0.7533, 0.7807], ["Tm", 0.1396, 0.634, 0.822], ["Tm", 0.8472, 0.5639, 0.8158], ["O", 0.2015, 0.2251, 0.8622], ["O", 0.2424, 0.5129, 0.5544], ["O", 0.1949, 0.3109, 0.6703], ["O", 0.525, 0.7313, 0.5677], ["O", 0.1819, 0.0554, 0.6803], ["Tm", 0.0134, 0.5429, 0.717], ["O", 0.1973, 0.423, 0.747], ["O", 0.8581, 0.3848, 0.4798], ["O", 0.6503, 0.0894, 0.4736], ["Tm", 0.858, 0.8284, 0.5499], ["Tm", 0.7466, 0.018, 0.7158], ["Nb", 0.4909, 0.3652, 0.7899], ["O", 0.8918, 0.1809, 0.9341], ["O", 0.2444, 0.7381, 0.5293], ["O", 0.6587, 0.6115, 0.9691], ["O", 0.122, 0.9593, 0.8064], ["O", 0.3494, 0.9546, 0.5939], ["O", 0.9223, 0.6631, 0.949], ["O", 0.8952, 0.4155, 0.9638], ["O", 0.7076, 0.1695, 0.6757], ["Tm", 0.9684, 0.6968, 0.6234], ["Nb", 0.5231, 0.5491, 0.9357], ["Tm", 0.2729, 0.7894, 0.9361], ["O", 0.4423, 0.4867, 0.887], ["Tm", 0.7519, 0.5307, 0.6397], ["O", 0.6829, 0.2699, 0.5198], ["O", 0.8447, 0.3851, 0.7981], ["O", 0.5292, 0.285, 0.6137], ["O", 0.9777, 0.3563, 0.7302], ["Nb", 0.2263, 0.6972, 0.6729], ["O", 0.5951, 0.4163, 0.8304], ["O", 0.7926, 0.6834, 0.5972], ["O", 0.137, 0.1378, 0.4971], ["O", 0.0025, 0.0135, 0.8943], ["O", 0.0135, 0.5476, 0.785], ["O", 0.8143, 0.536, 0.8845], ["O", 0.3177, 0.8116, 0.7009], ["Tm", 0.2846, 0.1034, 0.6288], ["O", 0.5572, 0.5469, 0.6182], ["O", 0.4187, 0.8995, 0.4929], ["O", 0.4054, 0.302, 0.8362], ["O", 0.1633, 0.6911, 0.9721], ["O", 0.1099, 0.0146, 0.5968], ["O", 0.2771, 0.6977, 0.6156], ["O", 0.6909, 0.9247, 0.5732], ["Tm", 0.1733, 0.4117, 0.6077], ["O", 0.3349, 0.9731, 0.7651], ["Tm", 0.4691, 0.9434, 0.7117], ["O", 0.6308, 0.4182, 0.6825], ["O", 0.7565, 0.1738, 0.5944], ["O", 0.8757, 0.9593, 0.5087], ["Tm", 0.6587, 0.6027, 0.5466], ["O", 0.4454, 0.0996, 0.6677], ["O", 0.1265, 0.1867, 0.7727], ["O", 0.3494, 0.4561, 0.6284], ["O", 0.4235, 0.3658, 0.6978], ["O", 0.9706, 0.3692, 0.8778], ["O", 0.6205, 0.9457, 0.6654], ["O", 0.8806, 0.8696, 0.6336], ["Nb", 0.5064, 0.4164, 0.6449], ["Tm", 0.5405, 0.3081, 0.8851], ["Tm", 0.0708, 0.1595, 0.5592], ["Tm", 0.2708, 0.392, 0.8844], ["O", 0.7223, 0.0255, 0.9498], ["Tm", 0.0437, 0.3601, 0.7991], ["O", 0.0362, 0.7608, 0.5614], ["O", 0.9635, 0.2833, 0.5978], ["O", 0.9168, 0.9213, 0.9793], ["O", 0.3356, 0.5911, 0.702], ["O", 0.6868, 0.6787, 0.679], ["Tm", 0.803, 0.3514, 0.9094], ["O", 0.7024, 0.2365, 0.8705], ["O", 0.4265, 0.7344, 0.8206], ["O", 0.779, 0.8379, 0.7346], ["Nb", 0.2736, 0.4331, 0.6986], ["O", 0.8309, 0.3688, 0.6629], ["O", 0.2136, 0.2395, 0.5881], ["O", 0.4144, 0.2373, 0.9286], ["O", 0.9853, 0.6692, 0.8551], ["O", 0.0161, 0.9934, 0.7305], ["Tm", 0.4915, 0.9088, 0.5539], ["O", 0.4184, 0.2336, 0.7632], ["O", 0.3368, 0.0362, 0.8557], ["Tm", 0.0111, 0.8587, 0.8602], ["Tm", 0.5988, 0.0965, 0.6236], ["Tm", 0.0263, 0.9697, 0.6554], ["O", 0.1051, 0.7113, 0.7114], ["O", 0.5, 0.478, 0.5389], ["Tm", 0.838, 0.3392, 0.5426], ["O", 0.9447, 0.1352, 0.6679], ["O", 0.1759, 0.4667, 0.8377], ["O", 0.0591, 0.5717, 0.4943], ["Tm", 0.7377, 0.0793, 0.5316], ["O", 0.5397, 0.0964, 0.5595], ["O", 0.1168, 0.8122, 0.6433], ["O", 0.9085, 0.1712, 0.5247], ["Nb", 0.124, 0.6183, 0.5416], ["Tm", 0.3898, 0.6894, 0.7564], ["Nb", 0.8688, 0.993, 0.9309], ["O", 0.1926, 0.7856, 0.8707], ["Tm", 0.2791, 0.1172, 0.9127], ["Nb", 0.9827, 0.0484, 0.7872], ["O", 0.6248, 0.4053, 0.9318]]}, "definitions": "The barrier for holes is the channel's valence edge less the insulator's, and that for electrons is the insulator's conduction edge less the channel's. By our own rule, the glass's valence edge passes over one filled level for every 20 anions, which in oxides usually puts it 0.2 to 0.7 eV under the highest, and with nitrogen can put it further. Its conduction edge passes over up to as many empty levels that are spread over fewer than ten atoms.", "run_times": ["r²SCAN and HSE06 on the channel's crystal in our DFT code (8 atoms): 28 s on 16 vCPUs (AMD EPYC).", "melt, quench and vibrations of the glass with PET-MAD, 6 runs (97 atoms): 1,325 to 2,399 s each on 4 vCPUs (AMD EPYC, Intel Xeon).", "r²SCAN relaxation of the glass in our DFT code, 6 runs (97 atoms): 447 to 767 s each on 16 vCPUs (AMD EPYC, Intel Xeon).", "levels of the glass in our DFT code, once with HSE06 and twice with dielectric-dependent PBE0, 6 runs (97 atoms): 225 to 471 s each on 16 vCPUs (AMD EPYC, Intel Xeon).", "melt and quench of the insulator on the channel with PET-MAD, 10 runs (235 atoms): 542 to 2,800 s each on 16 vCPUs (AMD EPYC, Intel Xeon).", "r²SCAN relaxation of the stack in our DFT code, 10 runs (235 atoms): 263 to 876 s each on 16 vCPUs (AMD EPYC, Intel Xeon)."]}